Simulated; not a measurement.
{"formula": "RbBa2ReO6", "space_group": "P2_1/c", "property": "band gap", "method": {"name": "HSE06, without phonons or spin–orbit coupling, but for the values that name the coupling", "program": "dft", "known_error": "In our tests on 25 oxides of early transition metals to which it gave 2 to 4 eV, HSE06 missed the measured gap, mostly an edge of absorption, by 0.4 eV on average, and was usually too wide."}, "notes": ["The change that spin–orbit coupling makes to the gap is from HSE06 made self-consistent with it.", "Coordinates of k are in the reciprocal axes of the conventional cell."], "structure": {"cell": {"a": 6.047, "b": 6.517, "c": 10.525, "beta": 124.11}, "sites": [["Rb", "2a", 0, 0, 0], ["Ba", "4e", 0.2269, 0.0538, 0.7423], ["Re", "2d", 0.5, 0, 0.5], ["O", "4e", 0.206, 0.1528, 0.4641], ["O", "4e", 0.2825, 0.7367, 0.9239], ["O", "4e", 0.4069, 0.064, 0.3014]], "relaxed_in": "r²SCAN", "starting_structure": "a calculated one from the Alexandria database"}, "values": {"band_gap_eV": 3.47, "gap_type": "indirect", "valence_top_at": "zone-boundary point k = (0, 0.5, 0.5)", "conduction_bottom_at": "Γ", "least_direct_gap_eV": 3.62, "least_direct_gap_at": "Γ", "band_gap_with_spin_orbit_eV": 3.39, "least_direct_gap_with_spin_orbit_eV": 3.54}, "ground_state": {"method": "r²SCAN", "program": "dft", "energy_above_hull_meV_per_atom": 7, "band_gap_eV": 2.51, "band_gap_with_spin_orbit_eV": 2.42, "magnetic_order": "none"}, "run_times": {"this_property": ["HSE06 single point with band energies, 2 runs (20 atoms): 9 s (12 k-points, bands at 1 k-point) and 52 s (36 k-points, bands at 7 k-points) on 16 vCPUs.", "HSE06+SOC single point with band energies (20 atoms, 12 k-points, bands at 1 k-point): 88 s on 32 vCPUs (Intel Xeon).", "Together these used 63 vCPU-minutes."]}}